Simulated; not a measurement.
{"fragment": "CH2CCH", "formula": "C3H3", "face": "tetragonal MoSi₂(110)", "about": "Part of a network of reactions for the thermal atomic layer deposition of MoSi2 on itself. The slab was cut from the crystal at rev-vdW-DF2's lattice (a = 3.215, c = 7.867 Å), and is 6.8 Å thick, with its lowest 50% of atoms held and Mo and Si outermost. In rev-vdW-DF2 its surface energy is 8% above that of the lowest face that was tried, (112), at chemical potentials midway between those of the film's equilibria with its two neighbouring solids. In rev-vdW-DF2's tests of this slab with Cl, CO and an adatom, a finer k-mesh than the energies' moved an energy of adsorption by up to 0.005 eV (0.2%), a wider cell (where the site was the same) by 0.007 eV (0.3%), and more held layers by 0.04 eV (2.1%), where the percentages are of those energies' mean size. The film is taken to be this form of the crystal, though it may grow in another, or be amorphous.", "method": "Plane-wave PAW DFT. rev-vdW-DF2 made the structures and vibrations, from starts that learned potentials proposed, and r²SCAN+rVV10, optB88-vdW and RPBE are single points on those structures. optB88-vdW is close kin to rev-vdW-DF2, so their agreement shows little, and RPBE has no dispersion, so it binds large fragments too weakly. A star marks what is adsorbed. Each fragment is alone in its cell on a clean face, where a film that grows is crowded and rough. Energies are electronic, with no zero-point energy unless they say so. The slab is Mo28Si56, with its lowest 42 atoms held, in a cell of 1.25 nm² by 22.5 Å, with a dipole correction. Its k-mesh is 2×2 shifted for structures and 3×3 for energies, which are extrapolated from a Gaussian smearing of 0.2 eV. Each energy had a search for lower electronic states. rev-vdW-DF2's also tested for a magnet, and the other methods have spin only where it found one. Free molecules and solids were relaxed in rev-vdW-DF2 too, in cells and meshes of their own, and each method has one cutoff for them and the slab. Atoms count as bonded within 1.22 times the sum of their covalent radii plus 0.1 Å, and hollows of different stacking aren't told apart. Wavenumbers are with the slab held still, so by the reduced mass the stretch of a bond to one of its atoms is too low, by up to about half where that atom is much the lighter.", "search": "The learned potential PET-MAD relaxed 112 starts, which were made by docking it at random sites. It then tried 64 changes to the lowest. Another learned potential relaxed 144 more starts. DFT relaxed 4 of the proposed structures.", "known_errors": ["Against 9 binding energies of H, O and small molecules on Ru, Rh and Ir, derived from measurements, the mean absolute error was 0.33 eV (29% of the mean size) in rev-vdW-DF2, 0.49 (43%) in r²SCAN+rVV10, 0.33 (29%) in optB88-vdW and 0.29 (25%) in RPBE. In rev-vdW-DF2, all of them were too strong. RPBE's error is mostly that of NH₃ and two alkanes, which it binds too weakly or not at all. In rev-vdW-DF2, 7 differences between them of over 0.2 eV (0.61 on average) were 25% off, and 100% had the right sign. So rev-vdW-DF2 missed our pass mark (0.2 eV and 25%, with differences under 50% off and 85% right in sign). Trends between faces are barely tested. No measured case had a halogen, a precursor or a large ligand, or was on Mo or a compound.", "A random 75 early fragments were searched again, about three times as hard and from another seed. In rev-vdW-DF2 that found a state over 0.1 eV lower (3% of a mean formation energy) in 6 of them, by at most 0.8 eV. The larger ones among them had had about 50 to 65 starts on PET-MAD, where later ones have 112."], "formation_energy_eV": {"reaction": "3 CH4(g) → CH2CCH* + 4.5 H2(g)", "rev-vdW-DF2": 2.64, "r²SCAN+rVV10": 3.0, "optB88-vdW": 2.67, "RPBE": 3.75, "range": "1.11 eV, 37% of their mean size (0.36 eV without RPBE)", "signs": "agree"}, "in_rev-vdW-DF2": {"bonded": "C to 1 Mo and 1 Si (×2); C to 1 Mo", "bonds_to_the_slab_Å": {"C1–Si(s)": [1.85], "C1–Mo(s)": [2.33], "C3–Si(s)": [1.92], "C3–Mo(s)": [2.24], "C4–Mo(s)": [2.42]}, "own_bonds_Å": {"C1–H2": 1.1, "C1–C3": 1.42, "C3–C4": 1.42, "C4–H5": 1.09, "C4–H6": 1.1}, "bader_charge_e": -1.74, "bader_charges_e": {"C1": -0.89, "H2": 0.04, "C3": -0.75, "C4": -0.19, "H5": 0.04, "H6": 0.02}, "work_function_eV": {"clean": 4.45, "with_it": 4.31}, "d_band_centre_of_the_bonded_atoms_when_clean_eV": -0.11, "largest_move_of_a_slab_atom_Å": 0.28, "wavenumbers_cm-1": "217 248 314 356 450 573 678 691 758 877 955 1108 1163 1315 1434 2982 3000 3069", "poses_and_their_eV_above_it_on_the_structures_mesh": [["C to 1 Mo and 1 Si (×2); C to 1 Mo", 0.0], ["C to 1 Mo and 1 Si (×2); C to 1 Mo", 0.09], ["C to 1 Mo and 2 Si (×2); C to 1 Mo", 0.18], ["C to 1 Mo and 1 Si (×2); C to 1 Si", 0.31]], "structure_Å": "C1 0.00 0.00 1.51; H2 0.73 0.28 2.28; C3 -1.38 0.35 1.63; C4 -1.66 1.62 2.20; H5 -0.95 2.05 2.91; H6 -2.70 1.95 2.32; Si(s) 0.39 -1.10 0.08; Mo(s) -0.57 1.71 0.03; Si(s) -2.36 -0.45 0.19"}, "run_times": ["a search for a fragment's poses with the learned potential PET-MAD (90 atoms): 561 s on 16 vCPUs (Intel Xeon).", "relaxations with a learned potential, and not DFT (90 atoms): 25 s on one shared H100.", "rev-vdW-DF2 relaxation of a slab, 5 runs (84 to 90 atoms): 23 to 117 s each on 16 vCPUs (AMD EPYC).", "rev-vdW-DF2 single point on a slab, with a search for lower electronic states, 3 runs (84 to 90 atoms): 35 to 324 s each on 16 vCPUs (AMD EPYC, Intel Xeon).", "r²SCAN+rVV10 single point on a slab, with a search for lower electronic states, 2 runs (84 to 90 atoms): 155 to 251 s each on 16 vCPUs (Intel Xeon).", "optB88-vdW single point on a slab, with a search for lower electronic states, 2 runs (84 to 90 atoms): 63 to 68 s each on 16 vCPUs (Intel Xeon).", "RPBE single point on a slab, with a search for lower electronic states, 2 runs (84 to 90 atoms): 34 to 101 s each on 16 vCPUs (Intel Xeon).", "rev-vdW-DF2 force constants of an adsorbate by finite differences in the DFT code (90 atoms): 404 s on 16 vCPUs (AMD EPYC)."]}